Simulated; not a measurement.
{"formula": "CaCo2(PO4)2", "space_group": "P-1", "property": "electric field gradients and quadrupole couplings", "method": {"name": "r²SCAN+U (U = 2.3 eV on Co)", "program": "dft", "known_error": "In our tests on 74 crystals, none a known magnet or with a U, 83 quadrupole couplings lay typically 10% from the measured ones, but small ones can be far off, and in four salts with nearly degenerate d orbitals Fe's Mössbauer splittings were mostly 1.6 to 3 times too large."}, "notes": ["The gradients are for atoms at rest. Vzz is the tensor's principal value of largest size. A coupling is the size of eQVzz/h, for the isotope's tabulated quadrupole moment Q (Stone, IAEA, INDC(NDS)-0833, 2021). A site's number counts its element's sites in the structure's order.", "The gradients are those of the magnetic state, whose order, uneven filling of the orbitals or slight distortion can give a site a gradient or an asymmetry that the structure's symmetry forbids. Where it makes a site's atoms differ, the largest is given. An NQR line leaves out the hyperfine field of that order, which would split it.", "The remaining notes are on the crystal's structure and ground state.", "In our tests on oxides, the gap in r²SCAN with a U missed measured ones by 0.5 eV on average, and was about as often too wide as too narrow.", "r²SCAN+U can choose the wrong magnetic order, or give one to a crystal that really has none."], "caution": "Some of these results are doubtful; see the notes after them.", "values": {"sites": {"Ca": {"Vzz_1e21_V_per_m2": -1.82, "asymmetry": 0.81, "isotope": "43Ca", "quadrupole_coupling_size_MHz": 1.8, "highest_NQR_line_MHz": 0.359}, "Co1": {"Vzz_1e21_V_per_m2": 2.41, "asymmetry": 0.71, "Vzz_axis": "at 53° to its shortest bond (to O)", "isotope": "59Co", "quadrupole_coupling_size_MHz": 24.5, "highest_NQR_line_MHz": 4.97}, "Co2": {"Vzz_1e21_V_per_m2": 6.16, "asymmetry": 0.85, "Vzz_axis": "at 76° to its shortest bond (to O)", "isotope": "59Co", "quadrupole_coupling_size_MHz": 62.6, "highest_NQR_line_MHz": 12.4}, "P1": {"Vzz_1e21_V_per_m2": 1.85, "asymmetry": 0.5}, "P2": {"Vzz_1e21_V_per_m2": -2.63, "asymmetry": 0.8}, "O1": {"Vzz_1e21_V_per_m2": 8.91, "asymmetry": 0.43, "isotope": "17O", "quadrupole_coupling_size_MHz": 5.52, "highest_NQR_line_MHz": 1.6}, "O2": {"Vzz_1e21_V_per_m2": 8.23, "asymmetry": 0.65, "isotope": "17O", "quadrupole_coupling_size_MHz": 5.09, "highest_NQR_line_MHz": 1.43}, "O3": {"Vzz_1e21_V_per_m2": 7.84, "asymmetry": 0.28, "isotope": "17O", "quadrupole_coupling_size_MHz": 4.85, "highest_NQR_line_MHz": 1.43}, "O4": {"Vzz_1e21_V_per_m2": 7.95, "asymmetry": 0.76, "isotope": "17O", "quadrupole_coupling_size_MHz": 4.92, "highest_NQR_line_MHz": 1.35}, "O5": {"Vzz_1e21_V_per_m2": 8.01, "asymmetry": 0.13, "isotope": "17O", "quadrupole_coupling_size_MHz": 4.96, "highest_NQR_line_MHz": 1.48}, "O6": {"Vzz_1e21_V_per_m2": 8.83, "asymmetry": 0.46, "isotope": "17O", "quadrupole_coupling_size_MHz": 5.47, "highest_NQR_line_MHz": 1.58}, "O7": {"Vzz_1e21_V_per_m2": 8.15, "asymmetry": 0.7, "isotope": "17O", "quadrupole_coupling_size_MHz": 5.04, "highest_NQR_line_MHz": 1.4}, "O8": {"Vzz_1e21_V_per_m2": 8.86, "asymmetry": 0.6, "isotope": "17O", "quadrupole_coupling_size_MHz": 5.49, "highest_NQR_line_MHz": 1.55}}}, "structure": {"cell": {"a": 4.979, "b": 8.469, "c": 8.99, "alpha": 113.88, "beta": 102.62, "gamma": 94.56}, "sites": [["Ca", "2i", 0.2252, 0.2327, 0.0563], ["Co", "2i", 0.1582, 0.4203, 0.7153], ["Co", "2i", 0.3742, 0.1088, 0.4128], ["P", "2i", 0.1114, 0.7831, 0.696], ["P", "2i", 0.3149, 0.7059, 0.1772], ["O", "2i", 0.0073, 0.381, 0.2891], ["O", "2i", 0.0067, 0.3313, 0.8558], ["O", "2i", 0.0341, 0.9418, 0.8278], ["O", "2i", 0.0543, 0.2272, 0.4785], ["O", "2i", 0.3826, 0.7516, 0.0421], ["O", "2i", 0.4263, 0.7944, 0.71], ["O", "2i", 0.4353, 0.8667, 0.3549], ["O", "2i", 0.4345, 0.5499, 0.1948]], "relaxed_in": "r²SCAN+U (U = 2.3 eV on Co)", "starting_structure": "a guess, made by putting other elements into another crystal's structure, and relaxing or resizing it with learned potentials"}, "ground_state": {"method": "r²SCAN+U", "program": "dft", "energy_above_hull_meV_per_atom": 0, "magnetic_order": "ferrimagnetic"}, "notes_on_the_results": {"notes": ["By Löwdin's projections, Co1's d orbitals hold 7.22 electrons, and dxy + dx²−y² − (dxz + dyz)/2 − dz² is +0.02, with z along the axis of Vzz; Co2's d orbitals hold 7.23 electrons, and dxy + dx²−y² − (dxz + dyz)/2 − dz² is +0.15, with z along the axis of Vzz. These counts move charge from anions to cations, so they compare only between sites with like neighbours, and to about 0.03 electron. A positive imbalance makes Vzz more positive, but uneven p orbitals, which aren't counted, often outweigh it.", "Where the asymmetry is near 1, Vzz's sign and axis say little.", "The remaining notes are on the crystal's structure and ground state.", "Its opposed Co moments are equal, as in an antiferromagnet, and it counts as ferrimagnetic only because no symmetry relates their sites.", "The electrons with a U may settle in several states, and this is the lowest that a search found in this cell."]}, "run_times": {"this_property": ["r²SCAN+U single point with electric field gradients (26 atoms, 128 k-points, spin-polarised): 74 s on 16 vCPUs (AMD EPYC).", "r²SCAN+U single point (26 atoms, 128 k-points, spin-polarised): 89 s on 16 vCPUs (AMD EPYC).", "Together these used 43 vCPU-minutes."]}}